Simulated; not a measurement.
{"material": "Fm-3m Ir(111) on Fd-3m ZrMo₂(111)", "family": "joints between two conductors", "design": {"substrate": "ZrMo2", "film": "Ir", "fit": 1}, "method": "One abrupt interface between two stoichiometric slabs in vacuum, at 0 K, with the film strained to the substrate. Indices are on the axes of each space group's standard setting. Each crystal was relaxed beforehand in r²SCAN+rVV10 in VASP. The learned potential PET-MAD ranked its faces and endings, and with D3 chose the arrangement, and but for magnetic metals and some other magnets set the film's thinning and inner displacements and each slab's far face, which DFT holds as they are. r²SCAN+rVV10 in our DFT code (PAW, 480 eV, dipole correction) relaxed up to 6 Å on each side of the interface, and the same atoms of each slab alone, for up to three pairs of endings. The values are those of the pair with the highest work of separation less the cost of its two cuts, which is the potential's less what the bare slabs gain in DFT.", "check_against_measurements": {"summary": "The works were compared with published values for 30 pairs. The 6 pairs of solid elements, whose values rest on estimated surface energies, were 0.27 J/m² off (root mean square), but the 24 of a metal on a carbide, nitride or boride, mostly measured as liquid drops and then raised by 28% (the median by which the solid metals' calculated surface energies exceed their liquids' measured surface tensions), were 1.3 J/m² too high on average, and their differences hardly beat predicting none (1.15 against 1.26 J/m²). The work functions of 41 faces, nearly all of elements, were 0.31 eV off, and 0.11 eV too low on average. Works between other compounds, and the distance, are unchecked. About a fifth of the library was added after this comparison: most of its magnets, ordered alloys and semimetals, every crystal of over 24 atoms, and those with Pr, Nd or a noble gas.", "properties": {"work of separation": {"bar": "missed, with an error in a change of 1.18 J/m², against a bar of 0.45 and 1.44 for predicting no change", "least_change_taken_as_resolved": "1.45 J/m²"}, "contact potential": {"bar": "missed, with an error in a change of 0.41 eV, against a bar of 0.30 and 0.82 for predicting no change", "least_change_taken_as_resolved": "0.45 eV"}}}, "warnings": ["Nothing tests how far the two crystals would react in time, or whether this interface could be grown. Other faces, endings or oxygen contents can give very different values."], "substrate": {"formula": "ZrMo2", "space_group": "Fd-3m", "lattice_lengths_A": [7.587, 7.587, 7.587], "face": "(111)", "cells_in_the_ending": 1, "outer_planes_before_relaxing": "Mo₃, Zr at 1.6 Å, Mo at 2.2 Å, Zr at 2.7 Å", "on_the_relaxed_bare_face": "each element's outermost atom lies at a depth of 0.0 Å for Mo and 1.5 Å for Zr", "bare_work_function_eV": 4.73}, "film": {"formula": "Ir", "space_group": "Fm-3m", "lattice_lengths_A": [3.833, 3.833, 3.833], "face": "(111)", "cells_in_the_ending": 1, "outer_planes_before_relaxing": "Ir, Ir at 2.2 Å", "note": "The lattice lengths are the unstrained crystal's, and the bare levels the strained film's.", "bare_work_function_eV": 5.65}, "fit": "4 cells of Ir(111) on 1 of ZrMo₂(111), with [01-1] along [10-1], in 24.9 Å² and 42 atoms; the film is strained by −1.0% and −1.0% in the plane and +0.7% along its normal", "values": {"work_of_separation_J_per_m2": 6.08, "shortest_distance_across_A": 2.67, "contact_potential_eV": 0.91}, "standard_errors": {}, "definitions": {"work_of_separation_J_per_m2": "The energy to part the interface into two relaxed slabs, with the film still strained.", "shortest_distance_across_A": "The shortest distance between an atom of the substrate and one of the film.", "contact_potential_eV": "The film's work function less the substrate's, on the bare faces that join."}, "search": ["the learned potential PET-MAD, with D3's dispersion, relaxed 48 placings of 3 pairs of endings, and has a work of separation of 6.43 J/m² for this one", "ZrMo₂ ends, before relaxing and in one cell of its face, in Mo₃, Zr at 1.6 Å, Mo at 2.2 Å, Zr at 2.7 Å"], "other_endings": ["in the same DFT with ZrMo₂ ending in Zr, Mo at 0.5 Å, Zr at 1.1 Å, Mo₃ at 2.7 Å, which ranks 0.55 J/m² behind: contact potential +2.18 eV and work of separation 5.58 J/m², with a bare work function of 3.46 eV for ZrMo₂ and Ir–Zr nearest across (its joined cell's furthest atom, of Zr, moved 0.28 Å)"], "bonding": "shortest distance across 2.67 Å (Ir–Mo, the film's atom first); contacts within 1.17 times their covalent radii and 0.7 Å of both atoms' shortest: Ir–Mo 36.1 per nm² at 2.67–2.68 Å", "structure": {"cell_A": [[5.365, 0.0, 0.0], [-2.682, 4.646, 0.0], [0.0, 0.0, 38.4]], "symbols": "Zr Mo Zr Mo Mo Mo Zr Mo Zr Mo Mo Mo Zr Mo Zr Mo Mo Mo Ir Ir Ir Ir Ir Ir Ir Ir Ir Ir Ir Ir Ir Ir Ir Ir Ir Ir Ir Ir Ir Ir Ir Ir", "substrate_atoms": 18, "positions_from_the_learned_potential_A": [[2.69, 1.56, 6.97], [-2.68, 4.65, 7.44], [0.01, 3.1, 7.91], [4.03, 0.78, 9.51], [1.35, 0.78, 9.51], [2.69, 3.09, 9.51], [0.0, 3.1, 11.14], [2.68, 1.55, 11.67], [0.0, -0.0, 12.22], [1.34, 2.32, 13.86], [4.02, 2.32, 13.86], [0.0, 4.64, 13.86], [2.68, 4.64, 15.45], [0.0, 3.09, 16.02], [2.68, 1.54, 16.59], [-1.38, 3.88, 18.15], [1.38, 3.88, 18.15], [-0.0, 1.49, 18.15], [0.0, 4.64, 31.43], [2.68, 1.54, 29.25], [1.34, 0.76, 27.04], [-0.0, 4.63, 24.8], [2.68, 1.54, 22.59], [1.37, 0.78, 20.34], [4.02, 2.31, 31.43], [-1.34, 3.86, 29.25], [2.68, 3.09, 27.04], [4.03, 2.31, 24.8], [-1.34, 3.86, 22.58], [2.68, 3.06, 20.34], [2.68, 4.64, 31.43], [0.0, 1.54, 29.25], [4.02, 0.76, 27.04], [2.68, 4.63, 24.81], [0.0, 1.53, 22.59], [4.0, 0.77, 20.34], [1.34, 2.31, 31.43], [1.34, 3.86, 29.25], [-0.0, 3.09, 27.04], [1.34, 2.31, 24.8], [1.35, 3.86, 22.58], [-0.0, 3.08, 20.3]], "relaxed_positions_A": [[2.69, 1.56, 6.97], [-2.68, 4.65, 7.44], [0.01, 3.1, 7.91], [4.03, 0.78, 9.51], [1.35, 0.78, 9.51], [2.69, 3.09, 9.51], [0.0, 3.1, 11.14], [2.68, 1.55, 11.67], [0.0, 0.0, 12.22], [1.34, 2.32, 13.87], [4.01, 2.32, 13.87], [-0.0, 4.65, 13.87], [2.68, 4.64, 15.48], [-0.0, 3.1, 16.01], [2.68, 1.55, 16.64], [-1.38, 3.89, 18.2], [1.38, 3.88, 18.19], [0.0, 1.5, 18.19], [-0.01, 4.64, 31.47], [2.68, 1.55, 29.29], [1.33, 0.77, 27.08], [-0.01, 4.64, 24.85], [2.68, 1.54, 22.65], [1.36, 0.78, 20.38], [4.02, 2.32, 31.47], [-1.35, 3.87, 29.29], [2.67, 3.09, 27.08], [4.02, 2.32, 24.85], [-1.35, 3.87, 22.63], [2.68, 3.06, 20.38], [2.68, 4.64, 31.47], [-0.01, 1.55, 29.29], [4.01, 0.77, 27.08], [2.68, 4.64, 24.85], [-0.01, 1.54, 22.63], [4.0, 0.78, 20.38], [1.34, 2.32, 31.47], [1.34, 3.87, 29.29], [-0.01, 3.09, 27.08], [1.33, 2.32, 24.84], [1.34, 3.87, 22.63], [-0.0, 3.09, 20.34]], "largest_force_eV_per_A": 0.023}, "run_times": ["structure search with the learned potential PET-MAD and D3 (42 atoms): 113 s on 16 vCPUs (AMD EPYC).", "r²SCAN+rVV10 relaxation of a slab in our DFT code, 5 runs (18 to 42 atoms): 39 to 128 s each on 16 vCPUs (AMD EPYC).", "r²SCAN+rVV10 single point of a slab in our DFT code, 5 runs (18 to 42 atoms): 14 to 110 s each on 16 vCPUs (AMD EPYC, Intel Xeon)."]}